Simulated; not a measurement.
{"formula": "NiPd2", "space_group": "I4/mmm", "property": "Bader charges", "method": {"name": "r²SCAN, with Bader's analysis of the density", "program": "our DFT code", "known_error": "In our tests on over 100 crystals, our DFT code's and VASP's mean charges of an element differed by 0.01 e in the median, and by about 0.3 e at most, in perchlorates, where our DFT code's match a calculation with all the electrons."}, "notes": ["A Bader charge is not an oxidation state: in a salt it's usually smaller, and in an alloy it also counts how the atoms share the space.", "Our own script averages the atoms' charges, and gives any maximum of the density on a bond between two like atoms of a non-metal or metalloid to those atoms.", "Electrons between the atoms, as in an electride, count as an atom's unless the density has a maximum there.", "The remaining notes are on the crystal's structure and ground state.", "r²SCAN can give a metal moments that are too large, or that the real one lacks, and can choose the wrong order."], "structure": {"cell": {"a": 2.742, "c": 10.868}, "sites": [["Ni", "2a", 0, 0, 0], ["Pd", "4e", 0, 0, 0.3438]], "relaxed_in": "r²SCAN", "starting_structure": "a calculated one from the Alexandria database"}, "values": {"mean_charges_e": {"Ni": 0.34, "Pd": -0.17}, "mean_basin_volumes_Å3": {"Ni": 10.5, "Pd": 15.2}}, "ground_state": {"method": "r²SCAN", "program": "our DFT code", "energy_above_hull_meV_per_atom": 4, "magnetic_order": "ferromagnetic"}, "run_times": {"this_property": ["Our DFT code, r²SCAN single point with Bader charges (3 atoms, 6,400 k-points, spin-polarised): 70 s on 4 vCPUs (AMD EPYC)."]}}